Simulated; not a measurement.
{"formula": "YCoFeO5", "space_group": "P2_1/c", "property": "orbital make-up of the electronic states", "method": {"name": "r²SCAN+U (U = 2.3 eV on Co and 2.5 eV on Fe), with Löwdin's projections of the states", "program": "our DFT code", "known_error": "In our tests on eleven compounds of Cr to Ni, VASP's U, which acts on other orbitals than our DFT code's, gave the d states 1 to 9 points more of the valence edge, in one made the lowest empty state another band's, and moved the d states' centre up by up to 0.4 eV and the anion's p down by up to 0.6 in the five where those were compared, while another choice of orbitals often changes a share by 10 to 60% of itself."}, "notes": ["Our DFT code projects the states on free atoms' orbitals, made orthogonal by Löwdin's method, and our own script averages over energy, so counts and shares are approximate.", "A shell's centre is the mean energy of the middle 80% of its filled states, over all its element's atoms, and its marks are the means around their 10% and 90% points. Its count includes its share of the bonds, so a formally empty shell has one too.", "What a shell has below the lowest energy that is counted, as in the 2s bands of N, O and F, is left out, so its count can be short.", "Energies are from the valence-band top, and states are counted down to −12 eV. A shell may have gaps between its marks, so its centre is a mean and needn't be a level. Weight in a distant band can pull a mark far out, and the centre too.", "The U lowers the filled states of the shell that it acts on and raises the empty ones, so these figures depend on its size.", "The shares of the highest filled and the lowest empty state are means over any states that are degenerate with them. Those within 0.3 eV can differ, since a flatter band nearby can outweigh that state.", "The rest of the states lies in shells that aren't named, such as most elements' outer s, or in no orbital, as between the atoms. Most metals' empty p shells aren't projected on, so their neighbours' counts and shares take in part of that weight.", "The d shell of Y is wide enough to take in part of the neighbours' states, so its weight in the filled states can be too high.", "The remaining notes are on the crystal's structure and ground state.", "In our tests on oxides, the gap in r²SCAN with a U missed measured ones by 0.5 eV on average, and was about as often too wide as too narrow.", "r²SCAN+U can choose the wrong magnetic order, or give one to a crystal that really has none.", "With a U, an order of the d orbitals can distort a crystal far more than it really does."], "caution": "The crystal's structure or ground state is in some doubt; see the notes after the results.", "structure": {"cell": {"a": 5.674, "b": 7.24, "c": 8.473, "beta": 90.16}, "sites": [["Y", "4e", 0.0017, 0.1351, 0.1698], ["Co", "4e", 0.25, 0.501, 0.9998], ["Fe", "4e", 0.4994, 0.1116, 0.8539], ["O", "4e", 0.0054, 0.1583, 0.4438], ["O", "4e", 0.241, 0.1031, 0.7027], ["O", "4e", 0.2434, 0.6036, 0.7985], ["O", "4e", 0.2664, 0.5005, 0.5002], ["O", "4e", 0.4954, 0.6478, 0.0663]], "relaxed_in": "r²SCAN+U (U = 2.3 eV on Co and 2.5 eV on Fe)", "starting_structure": "a guess, made by putting other elements into another crystal's structure, and relaxing or resizing it with learned potentials"}, "values": {"filled_shells": {"Y 4d": {"electrons_per_atom": 1.1, "centre_eV": -3.54, "lower_mark_eV": -6.1, "upper_mark_eV": -1.6}, "Co 3d": {"electrons_per_atom": 6.9, "centre_eV": -4.06, "lower_mark_eV": -6.4, "upper_mark_eV": -1.5}, "Fe 3d": {"electrons_per_atom": 5.7, "centre_eV": -5.88, "lower_mark_eV": -7.2, "upper_mark_eV": -2.1}, "O 2p": {"electrons_per_atom": 5.0, "centre_eV": -3.24, "lower_mark_eV": -6.0, "upper_mark_eV": -1.2}}, "shares_within_0.3_eV_of_the_valence_band_top_percent": {"O 2p": 73, "Fe 3d": 17, "Co 3d": 5, "Y 4d": 2, "the rest": 3}, "shares_within_0.3_eV_of_the_conduction_band_bottom_percent": {"Co 3d": 69, "O 2p": 23, "Fe 3d": 5, "Y 4d": 1, "the rest": 3}, "shares_of_the_highest_filled_state_percent": {"O 2p": 79, "Fe 3d": 16, "Co 3d": 1, "Y 4d": 1, "the rest": 3}, "shares_of_the_lowest_empty_state_percent": {"Co 3d": 75, "O 2p": 17, "Fe 3d": 4, "Y 4d": 1, "the rest": 2}}, "ground_state": {"method": "r²SCAN+U", "program": "our DFT code", "energy_above_hull_meV_per_atom": 8, "magnetic_order": "antiferromagnetic"}, "notes_on_the_results": {"notes": ["The remaining notes are on the crystal's structure and ground state.", "The crystal's structure is within 0.1 Å of space group Pbam.", "The crystal's relaxation began in space group Pbam with 32 atoms in the primitive cell, and didn't keep that symmetry.", "The electrons with a U may settle in several states, and this is the lowest that a search found in this cell."]}, "run_times": {"this_property": ["Our DFT code, r²SCAN+U single point with density of states (64 atoms, 36 k-points, 280-point k-mesh for the density of states, spin-polarised): 6.8 min on 16 vCPUs (AMD EPYC)."]}}